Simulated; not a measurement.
{"formula": "Li3Y(BO3)2", "space_group": "P2_1/c", "property": "band gap", "method": {"name": "HSE06, without phonons or spin–orbit coupling, but for the values that name the coupling", "program": "dft"}, "notes": ["Coordinates of k are in the reciprocal axes of the conventional cell."], "values": {"band_gap_eV": 6.98, "gap_type": "indirect", "valence_top_at": "zone-boundary point k = (0.5, 0, 0)", "conduction_bottom_at": "Γ", "least_direct_gap_eV": 7.08, "least_direct_gap_at": "Γ", "band_gap_with_spin_orbit_eV": 6.98}, "structure": {"cell": {"a": 8.618, "b": 6.38, "c": 9.989, "beta": 116.78}, "sites": [["Li", "4e", 0.1027, 0.2452, 0.4791], ["Li", "4e", 0.2065, 0.56, 0.1666], ["Li", "4e", 0.3356, 0.7209, 0.5403], ["Y", "4e", 0.3186, 0.0268, 0.3008], ["B", "4e", 0.0401, 0.6621, 0.8208], ["B", "4e", 0.4457, 0.1708, 0.1075], ["O", "4e", 0.0927, 0.7084, 0.7119], ["O", "4e", 0.121, 0.2107, 0.6921], ["O", "4e", 0.1629, 0.5573, 0.9467], ["O", "4e", 0.2941, 0.0612, 0.0604], ["O", "4e", 0.4431, 0.6781, 0.2405], ["O", "4e", 0.4889, 0.2123, 0.5142]], "relaxed_in": "r²SCAN", "starting_structure": "a calculated one from the Materials Cloud three-dimensional crystals database, as copied in the data set Massive Atomic Diversity"}, "ground_state": {"method": "r²SCAN", "program": "dft", "energy_above_hull_meV_per_atom": 0, "band_gap_eV": 5.83, "magnetic_order": "none"}, "notes_on_the_results": {"notes": ["Spin–orbit coupling doesn't change the gap in r²SCAN on this structure, and so is taken not to change HSE06's."], "on_the_method": {"known_error": "In our tests on 19 crystals other than halides to which it gave over 6 eV, HSE06 missed the measured gap, mostly an edge of absorption, by 0.65 eV on average, and was usually too narrow."}}, "run_times": {"this_property": ["HSE06 single point with band energies (48 atoms, 18 k-points, bands at 6 k-points): 49 s on 16 vCPUs (AMD EPYC).", "r²SCAN+SOC single point with band energies (48 atoms, 24 k-points, with a search for the band edges over many further k-points): 33 s on 16 vCPUs (AMD EPYC).", "Together these used 22 vCPU-minutes.", "Of these, the runs added for a study of the band edges with spin–orbit coupling (methods run: r²SCAN+SOC) used 8.8 vCPU-minutes.", "A calculation may also rest on runs that weren't added for it."]}}